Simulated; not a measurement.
{"formula": "Ca2IrN2", "space_group": "I4/mmm", "property": "magnetic ordering temperature, exchange couplings and magnons", "method": {"name": "r²SCAN linear response, with a classical Monte Carlo", "program": "The DFT code and UppASD 6.0.2"}, "notes": ["The spins are turned slightly, with all the electrons free to relax, and the energy is mapped on E = −Σ J e·e over pairs of unit vectors, so a positive J favours parallel spins.", "The Curie–Weiss temperature is much rougher than an ordering temperature, and can have the wrong sign where couplings compete.", "A coupling's neighbours are the number of such pairs that an atom of its first site has, on average.", "The values leave out spin–orbit coupling."], "caution": "Some of these results are doubtful; see the notes after them.", "values": {"neel_temperature_K": 49, "mean_field_temperature_K": 64, "curie_weiss_temperature_K": 25, "model_keeps_the_order": true, "magnon_bandwidth_meV": 116, "fastest_magnon_speed_km_per_s": 28, "mean_spins_with_what_they_induce_μB": {"Ir": 0.51}, "chief_couplings": [{"pair": "Ir–Ir", "distance_Å": 3.64, "neighbours": 4, "spins": "parallel", "J_meV": 2.12}, {"pair": "Ir–Ir", "distance_Å": 5.15, "neighbours": 4, "spins": "parallel", "J_meV": 0.49}, {"pair": "Ir–Ir", "distance_Å": 6.59, "neighbours": 8, "spins": "opposed", "J_meV": -0.72}, {"pair": "Ir–Ir", "distance_Å": 7.28, "neighbours": 4, "spins": "parallel", "J_meV": -0.18}, {"pair": "Ir–Ir", "distance_Å": 8.14, "neighbours": 8, "spins": "parallel", "J_meV": 0.15}, {"pair": "Ir–Ir", "distance_Å": 12.13, "neighbours": 2, "spins": "parallel", "J_meV": -0.24}, {"pair": "Ir–Ir", "distance_Å": 12.67, "neighbours": 8, "spins": "parallel", "J_meV": 0.31}]}, "structure": {"cell": {"a": 3.639, "c": 12.132}, "sites": [["Ca", "4e", 0, 0, 0.3521], ["Ir", "2a", 0, 0, 0], ["N", "4e", 0, 0, 0.1524]], "relaxed_in": "r²SCAN", "starting_structure": "a calculated one, made by putting other elements into a structure from the Materials Project or the Crystallography Open Database and relaxing it with the learned potential PET-OMat"}, "ground_state": {"method": "r²SCAN", "program": "dft", "energy_above_hull_meV_per_atom": 2, "magnetic_order": "antiferromagnetic"}, "notes_on_the_results": {"notes": ["No d or f shell in it has a moment of over 0.25 μB, so the model takes the atoms with the largest moments for its spins. Such moments needn't act as rigid spins, so its temperatures may be far off.", "In this calculation it is a metal.", "All of one atom's couplings add up to: Ir +16.5 meV. In such a sum each counts as positive where it favours this order. The model fades them out between 12 and 24 Å, and each sum is of the faded ones, though the chief couplings are given whole. In the model, parallel spins lie 5.0 meV per spin above this order, with the structure held.", "In the model this order is stable against every small turn, so no spiral, canting or other order lies lower.", "Moments this small change their size as they turn, which the model leaves out, so the temperatures may be wrong by a factor of two or more.", "The magnons are from linear spin-wave theory without anisotropy. The long waves' speed in the slowest direction couldn't be settled. The higher magnons would be broadened by the electrons' spin flips. The model holds these small moments at a fixed size, so its magnons may be far off.", "The response is on a k-mesh of 648 points, with a smearing of 0.1 eV.", "A metal's distant couplings converge slowly. In our test on 142 metals of up to 16 atoms, by the force theorem, a k-mesh 1.5 times as fine, with the couplings faded out by 36 Å, changed the mean-field temperature by a median 1%. It changed those stiffnesses and magnon speeds that we would give as values by a median 3%, and one in ten by over 14%, and it reversed the order's stability against small turns in 9 of the metals.", "The remaining notes are on the crystal's structure and ground state.", "DFT often gives a metal weak moments that the real one lacks, so this one's may not be real."]}, "run_times": {"this_property": ["r²SCAN single point with exchange couplings (10 atoms, 648 k-points, spin-polarised): 13 min on 8 vCPUs (Intel Xeon).", "UppASD, classical Heisenberg Monte Carlo temperature scan with the model's ground state and spin waves (2 spins and 690 couplings per cell, supercells of some thousands of spins): 6.2 min on 2 vCPUs (AMD EPYC).", "Together these used 2.0 vCPU-hours."]}}